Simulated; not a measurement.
{"series": "The intrinsic stacking fault on (1 1 1) in zinc-blende GaAs, by free carriers", "what_changes": "the free carriers", "about": "These values are gathered from the members' own records, and the series may have further members that aren't given here. A pair of members is compared in the methods that have both. The methods disagree on it if two put it in opposite orders, each by more than any stated margin, and it's otherwise too close to tell if one is within that margin. Signs are counted likewise. A percentage is null where the mean size is within the margin. Agreement between methods doesn't show that they're right.", "quantities": [{"quantity": "the fault's energy, in mJ/m²", "methods_and_checks": [{"for": ["10×10²⁰ free electrons per cm³", "2×10²⁰ free electrons per cm³", "2×10²⁰ free holes per cm³", "10×10²⁰ free holes per cm³"], "about": "r²SCAN relaxed a member in the DFT code, with plane waves and PAW, and any other functional is a single point on that structure, scaled to its own volume but for HSE06 and TASK. The carriers have a uniform background of opposite charge in place of dopants, in the neutral crystal's lattice. The smearing weakens their binding, and a deep level can draw only on the carriers of this short cell. Against measured intrinsic, I2 and single Shockley faults in 20 semiconductors, the median error was 10% (6 mJ/m²) in r²SCAN, 11% in HSE06, 18% in PBEsol and 29% in LDA. r²SCAN missed by a factor of 1.7 to 4.6 in ZnO, where it was low, and in GaN, InN, BeO, ZnS and ZnSe, where it was high. Other stackings' energies weren't checked. The effect of strain or of carriers hasn't been checked against measurements."}, {"for": ["none"], "about": "r²SCAN relaxed a member in the DFT code, with plane waves and PAW, and any other functional is a single point on that structure, scaled to its own volume but for HSE06 and TASK. Against measured intrinsic, I2 and single Shockley faults in 20 semiconductors, the median error was 10% (6 mJ/m²) in r²SCAN, 11% in HSE06, 18% in PBEsol and 29% in LDA. r²SCAN missed by a factor of 1.7 to 4.6 in ZnO, where it was low, and in GaN, InN, BeO, ZnS and ZnSe, where it was high. Other stackings' energies weren't checked."}], "members": [{"member": "10×10²⁰ free electrons per cm³", "r2SCAN": 42.6, "HSE06": 38.0, "PBEsol": 40.4, "LDA": 39.7}, {"member": "2×10²⁰ free electrons per cm³", "r2SCAN": 52.6, "HSE06": 44.8, "PBEsol": 48.4, "LDA": 50.8}, {"member": "none", "r2SCAN": 53.2, "HSE06": 45.5, "PBEsol": 48.9, "LDA": 51.8}, {"member": "2×10²⁰ free holes per cm³", "r2SCAN": 52.2, "HSE06": 43.2, "PBEsol": 48.0, "LDA": 50.9}, {"member": "10×10²⁰ free holes per cm³", "r2SCAN": 50.5, "HSE06": 41.4, "PBEsol": 46.2, "LDA": 49.2}], "agreement": {"margin": 2.0, "all methods": {"on_each_member's_sign": {"agree": 5, "disagree": 0}, "on_each_pair's_order": {"agree": 5, "disagree": 0, "too_close_to_tell": 5}}, "HSE06 against r2SCAN": {"on_each_member's_sign": {"agree": 5, "disagree": 0}, "on_each_pair's_order": {"agree": 6, "disagree": 0, "too_close_to_tell": 4}, "mean_difference": -7.64, "mean_absolute_difference_as_percent_of_the_mean_size": 15.2, "mean_absolute_difference_in_changes_between_members_as_percent_of_their_mean_size": 44.2}, "PBEsol against r2SCAN": {"on_each_member's_sign": {"agree": 5, "disagree": 0}, "on_each_pair's_order": {"agree": 6, "disagree": 0, "too_close_to_tell": 4}, "mean_difference": -3.84, "mean_absolute_difference_as_percent_of_the_mean_size": 7.6, "mean_absolute_difference_in_changes_between_members_as_percent_of_their_mean_size": 18.5}, "LDA against r2SCAN": {"on_each_member's_sign": {"agree": 5, "disagree": 0}, "on_each_pair's_order": {"agree": 5, "disagree": 0, "too_close_to_tell": 5}, "mean_difference": -1.74, "mean_absolute_difference_as_percent_of_the_mean_size": 3.5, "mean_absolute_difference_in_changes_between_members_as_percent_of_their_mean_size": 15.9}}}]}